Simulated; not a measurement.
{"formula": "Mn3(AsO4)2", "space_group": "P2_1/c", "property": "surface energy and band edges", "of": {"face": "(1 0 -4)", "termination": "half a plane of O, with half a plane of O at 0.48 Å and O at 0.76 Å beneath it as cut"}, "method": {"name": "r²SCAN+U (U = 1.7 eV on Mn) on a slab, with HSE06 for the band edges that are marked so", "program": "dft", "known_error": "Magnets with a gap are untested, and on ten faces of other crystals ionisation energies were on average 0.8 eV too low in r²SCAN and 0.4 eV off in HSE06, and up to 1.7 and 1.1 too low. No slab in those tests had a U."}, "notes": ["The slab was started in the crystal's magnetic order, and no other was tried at the face.", "The band edges are the crystal's own, and leave out the face's states in the gap.", "The moments are sizes, for each element's outermost atoms, however deep those lie. Each is within a sphere whose radius is about 0.4 of its atom's shortest bond, so a change in that bond at the face changes the value by that alone.", "The cut isn't flat, but goes round some atoms.", "The cut breaks 11.9 Mn–O (2.11 to 2.38 Å) bonds per nm², for the two new faces together.", "With a U, the d or f electrons at a face may have several states, and no other was sought.", "The slab is bare and stoichiometric. A learned potential (PET-OMat) chose its cut and starting positions, from which r²SCAN+U relaxed it, with its middle held. A reconstruction may have been missed.", "The remaining notes are on the crystal's structure and ground state.", "In our tests on oxides of divalent Mn or Ni, the gap in r²SCAN with a U was mostly too narrow, by up to 1.8 eV.", "r²SCAN+U can choose the wrong magnetic order, or give one to a crystal that really has none."], "caution": "Some of these results are doubtful; see the notes after them.", "structure": {"cell": {"a": 5.458, "b": 6.85, "c": 10.127, "beta": 115.96}, "sites": [["Mn", "2a", 0, 0, 0], ["Mn", "4e", 0.2745, 0.1477, 0.3773], ["As", "4e", 0.3476, 0.6582, 0.3052], ["O", "4e", 0.1174, 0.6997, 0.1302], ["O", "4e", 0.232, 0.0322, 0.8688], ["O", "4e", 0.3383, 0.1188, 0.1862], ["O", "4e", 0.3782, 0.6528, 0.9187]], "relaxed_in": "r²SCAN+U (U = 1.7 eV on Mn)", "starting_structure": "a measured one from the Crystallography Open Database", "slab": {"atoms": 182, "thickness_A": 17.7, "surface_cell": {"a": 6.85, "b": 19.64, "gamma": 90.0}}}, "values": {"surface_energy_J_per_m2": 0.54, "ionisation_energy_eV": 6.75, "electron_affinity_eV": 4.6, "ionisation_energy_hse06_eV": 7.43, "electron_affinity_hse06_eV": 4.23, "gap_at_face_eV": 1.95, "filled_surface_states_above_valence_top_eV": 0.21, "tensile_surface_stress_averaged_over_directions_N_per_m": 1.8, "outer_atoms_move_out_from_slab_middle_A": {"O": -0.22}, "moment_within_spheres_of_topmost_atoms_μB": {"Mn": 4.13}, "their_moment_within_spheres_in_the_crystal_μB": {"Mn": 4.19}}, "ground_state": {"method": "r²SCAN+U", "program": "dft", "energy_above_hull_meV_per_atom": 0, "magnetic_order": "ferrimagnetic", "kind_of_order_is_decided_in_this_method": false}, "notes_on_the_results": {"notes": ["Relaxing moves O atoms by up to 1.4 Å, so the values are of a face that has rearranged, and may no longer end as it was cut.", "The remaining notes are on the crystal's structure and ground state.", "The magnetic order is undecided, since the lowest states are too close to rank with confidence.", "The gap depends on the order: in r²SCAN+U and on the same k-points, another state, with opposed spins and no net moment, has a gap that is 0.21 eV wider."]}, "run_times": {"this_property": ["The learned potential PET-OMat, first guess at the structure, which DFT may not use (26 atoms): 11 s on 4 vCPUs (AMD EPYC).", "The learned potential PET-OMat, screening and relaxations of candidate slabs, 5 runs: from 9 s (at most 96 atoms) to 7.8 min (at most 96 atoms, 11 faces) on 16 vCPUs (AMD EPYC), summing to 22 min.", "r²SCAN+U relaxation in a fixed cell, 6 runs (spin-polarised, cell with vacuum): from 48 s (52 atoms, 6 k-points, 5 steps) to 4.5 min (78 atoms, 15 k-points, 8 steps) on 16 vCPUs (AMD EPYC), summing to 14 min.", "r²SCAN+U single point, 17 runs (spin-polarised): from 14 s (26 atoms, 48 k-points) to 12 min (78 atoms, 60 k-points, cell with vacuum) on 16 vCPUs (AMD EPYC), summing to 36 min.", "r²SCAN+U single point with band energies, 3 runs (spin-polarised, cell with vacuum): from 2.8 min (78 atoms, 8 k-points, bands at 22 k-points) to 8.2 min (182 atoms, 6 k-points, bands at 10 k-points) on 16 vCPUs (AMD EPYC), summing to 18 min.", "r²SCAN+U single point with band energies (26 atoms, 24 k-points, bands at 1 k-point, spin-polarised): 23 s on 4 vCPUs (AMD EPYC).", "HSE06 single point with band energies (26 atoms, 24 k-points, bands at 2 k-points, spin-polarised): 60 s on 16 vCPUs (AMD EPYC).", "HSE06 single point, 3 runs (spin-polarised, cell with vacuum): from 3.9 min (52 atoms, 6 k-points) to 9.2 min (130 atoms, 2 k-points) on 16 vCPUs (AMD EPYC), summing to 18 min.", "Together these used 29 vCPU-hours.", "These runs were for 4 cuts of its faces together."]}}